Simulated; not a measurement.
{"formula": "NaTlFe2I8", "space_group": "C2/m", "property": "refractive index and optical absorption", "method": {"name": "r²SCAN+U+rVV10 by independent particles, moved to HSE06's gap, without excitons, local fields, phonons or spin–orbit coupling", "program": "dft", "known_error": "We have no test on magnets, and in our tests on 54 other crystals with direct gaps over 1.2 eV, it missed the refractive index measured below the gap by 3% on average."}, "notes": ["Spin–orbit coupling, which is left out, narrows the band gap by an estimated 0.12 eV, and may move the onsets by as much.", "The onsets share the error of HSE06's gap. In our tests on 44 magnetic insulators of 3d metals, HSE06 missed the measured gap, mostly an edge of absorption, by 0.7 eV on average, and was usually too wide.", "The remaining notes are on the crystal's structure and ground state.", "In our tests on five chlorides and bromides, the gap in r²SCAN with a U was up to 1.5 eV too narrow.", "With spin–orbit coupling a gap in r²SCAN+U+rVV10 is usually too narrow, so it needn't be nearer the real one than the gap without.", "r²SCAN+U+rVV10 can choose the wrong magnetic order, or give one to a crystal that really has none."], "caution": "Some of these results are doubtful; see the notes after them.", "values": {"refractive_index_at_long_wavelengths": 2.15, "electronic_permittivity": 4.64, "refractive_index_at_589_nm": 2.63, "refractive_index_at_589_nm_by_polarisation": {"at 41° from a": 2.55, "at 13° from b": 2.62, "at 39° from c": 2.73}, "birefringence_at_long_wavelengths": 0.069, "birefringence_at_589_nm": 0.178, "abbe_number": null, "onset_of_direct_absorption_at_1_per_μm_eV": 2.15, "onset_above_band_gap_eV": 0.1, "onset_of_direct_absorption_at_10_per_μm_eV": 2.28, "direct_absorption_at_589_nm_per_μm": 0.22, "efficiency_of_an_ideal_solar_cell_0.5_μm_thick_by_direct_absorption_percent": 19.0}, "structure": {"cell": {"a": 11.914, "b": 8.468, "c": 9.938, "beta": 94.17}, "sites": [["Na", "2a", 0, 0, 0], ["Tl", "2c", 0, 0, 0.5], ["Fe", "4i", 0.3851, 0, 0.2314], ["I", "4i", 0.2625, 0, 0.0117], ["I", "4i", 0.287, 0, 0.4502], ["I", "8j", 0.017, 0.2573, 0.2326]], "relaxed_in": "r²SCAN+U+rVV10 (U = 2.5 eV on Fe)", "starting_structure": "a calculated one from the Alexandria database"}, "ground_state": {"method": "r²SCAN+U+rVV10", "program": "dft", "energy_above_hull_meV_per_atom": 89, "magnetic_order": "antiferromagnetic"}, "notes_on_the_results": {"notes": ["Every transition is moved up by 0.69 eV, which makes the least direct gap 2.07 eV, as in HSE06. The band gap in HSE06 is 2.05 eV, and without phonons nothing is absorbed between the two.", "The transition across r²SCAN+U+rVV10's least direct gap is forbidden or nearly so: its Kane energy 2|p|²/m is under 0.01 eV. No transition at that point up to 3.0 eV higher has a mean Kane energy of 1 eV.", "The polarisations' onsets lie close together: their spread, from where one reaches 1 per μm to where all do, is 0.07 eV.", "Up to 9 eV, the mean ε₂, smoothed by 0.1 eV, has peaks of 3.8 at 2.7 eV and 5.2 at 5.6 eV.", "Light of 589 nm lies above the direct gap, so the index there is the real part of a complex one, which we haven't tested and which can change fast with the wavelength. The mean index rises by 0.2323 from 656 to 486 nm, for an Abbe number of 7.1, which doesn't count, since the crystal absorbs at or near those wavelengths.", "Sunlight (AM1.5G) offers 13.5 mA/cm² above the band gap of 2.05 eV, of which a film 500 nm thick on a mirror, with no reflection at its front, absorbs 11.8. With only the radiative loss of a perfect absorber with that gap, a film's efficiency would be 19.0%.", "In a magnet one shift for all transitions is crude, and those within an ion's own shell, which colour many such crystals, are missing. Its magnetic order, with its orbitals, has less symmetry than the given structure, and so adds to any difference between polarisations. Domains, or warmth, would average that part out. If p, d or f levels of Tl and I form a band edge, spin–orbit coupling mixes them, which can brighten a weak or forbidden transition, though not one that parity forbids.", "The remaining notes are on the crystal's structure and ground state.", "In its magnetic order, a distortion shifts atoms by up to 0.01 Å, which is averaged out in the structure that is given.", "The ground state's band edges weren't searched for again with spin–orbit coupling, so its gap with that may be too wide."]}, "run_times": {"this_property": ["HSE06 single point with band energies (24 atoms, 6 k-points, bands at 8 k-points, spin-polarised): 2.6 min on 32 vCPUs (Intel Xeon).", "r²SCAN+U+rVV10 single point with independent-particle optics (24 atoms, 48 k-points, 24-point k-mesh for the optics, 375 bands, k·p interpolation between the k-points, spin-polarised): 7.5 min on 16 vCPUs (Intel Xeon).", "r²SCAN+U+rVV10 single point with independent-particle optics (24 atoms, 48 k-points, 1 k-point for the optics, 63 empty bands, spin-polarised): 4.2 min on 16 vCPUs (Intel Xeon).", "Together these used 4.5 vCPU-hours."]}}